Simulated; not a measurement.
{"formula": "C16H14FeN6S4", "space_group": "P-1", "property": "magnetic ordering temperature, exchange couplings and magnons", "method": {"name": "r²SCAN+rVV10 fit to collinear orders' energies, with a classical Monte Carlo", "program": "The DFT code and UppASD 6.0.2", "known_error": "On insulators in our tests, it came within a quarter of the measured ordering temperature for 8 of 17, and was mostly too high."}, "notes": ["These values belong to the calculated collinear order, which may well not be the real one, and another order would have others.", "The couplings are from the energies of collinear orders, with the relaxed crystal held. 12 runs were made, in cells of up to 82 atoms. The k-meshes have 20 to 36 points.", "The Curie–Weiss temperature is much rougher than an ordering temperature, and can have the wrong sign where couplings compete.", "A coupling's neighbours are the number of such pairs that an atom of its first site has, on average.", "With the same couplings, quantum spins S would have mean-field and Curie–Weiss temperatures (S + 1)/S times as large as these classical ones.", "For Cr, Mn, Fe and Ni, r²SCAN's couplings are about 1.2 to 2.2 times too strong (judging by Alaei et al., arXiv:2504.15764). Classical spins order too low, which partly hides that in the temperature.", "The remaining notes are on the crystal's structure and ground state.", "Without a U, the gap in r²SCAN+rVV10 of a compound with moments on an open d shell can be several times too narrow.", "r²SCAN+rVV10 can choose the wrong magnetic order, or give one to a crystal that really has none."], "caution": "Some of these results are doubtful; see the notes after them.", "values": {"curie_temperature_K": null, "mean_field_temperature_K": 40, "curie_weiss_temperature_K": 40, "model_keeps_the_order": true, "magnon_bandwidth_meV": 10, "mean_spins_with_what_they_induce_μB": {"Fe": 4.0}, "chief_couplings": [{"pair": "Fe–Fe", "distance_Å": 5.66, "neighbours": 2, "J_meV": 5.23}]}, "structure": {"cell": {"a": 5.664, "b": 9.022, "c": 10.509, "alpha": 105.32, "beta": 102.64, "gamma": 102.81}, "sites": [["Fe", "1a", 0, 0, 0], ["C", "2i", 0.0233, 0.4214, 0.7926], ["C", "2i", 0.039, 0.9062, 0.7002], ["C", "2i", 0.1047, 0.4932, 0.2724], ["C", "2i", 0.3438, 0.801, 0.2887], ["C", "2i", 0.3608, 0.5633, 0.3479], ["C", "2i", 0.4153, 0.81, 0.9802], ["C", "2i", 0.4797, 0.7197, 0.3545], ["C", "2i", 0.498, 0.5243, 0.5761], ["N", "2i", 0.0426, 0.0403, 0.2093], ["N", "2i", 0.0988, 0.7288, 0.2178], ["N", "2i", 0.2527, 0.8648, 0.0012], ["H", "2i", 0.0036, 0.7935, 0.1709], ["H", "2i", 0.0052, 0.3722, 0.2639], ["H", "2i", 0.2211, 0.468, 0.8531], ["H", "2i", 0.3009, 0.4938, 0.5776], ["H", "2i", 0.3222, 0.2208, 0.5875], ["H", "2i", 0.4217, 0.9227, 0.2907], ["H", "2i", 0.4176, 0.3459, 0.3741], ["S", "2i", 0.1503, 0.8308, 0.5779], ["S", "2i", 0.359, 0.2668, 0.0504]], "relaxed_in": "r²SCAN+rVV10", "starting_structure": "a measured one from the Crystallography Open Database"}, "ground_state": {"method": "r²SCAN+rVV10", "program": "dft", "energy_above_hull_meV_per_atom": 221, "magnetic_order": "ferromagnetic", "kind_of_order_is_decided_in_this_method": false}, "notes_on_the_results": {"notes": ["They are fitted to E = −Σ J e·e over pairs of unit vectors, so a positive J favours parallel spins. There are 3 couplings, out to 10.5 Å, which take in those of longer bonds. Of the couplings, 2 are too small to tell from none, and taken as none. The fit misses the energies by 0.03 meV per spin, where those energies span 11 meV per spin.", "All of one atom's couplings add up to: Fe +10.5 meV.", "In the model this order is stable against every small turn, so no spiral, canting or other order lies lower.", "In a classical Monte Carlo (UppASD) it orders at 1.2 K, against 40 K in mean field. Its couplings of over a twentieth of the strongest join the spins only into chains. The Monte Carlo's figure then rests on what little holds the order together, and on the shape of the sample that was simulated, so it isn't given as a value. Whether and where the real crystal orders would also depend on quantum fluctuations and on the anisotropy, which is left out.", "The magnons are from linear spin-wave theory without anisotropy, and some spins twist almost freely, at least in one direction, so no stiffness is given for the long waves.", "The remaining notes are on the crystal's structure and ground state.", "The magnetic order is undecided, since the lowest states are too close to rank with confidence."]}, "run_times": {"this_property": ["r²SCAN+rVV10 single point, 12 runs (82 atoms, spin-polarised): from 32 s (20 k-points) to 53 s (36 k-points) on 16 vCPUs (AMD EPYC), summing to 8.1 min.", "UppASD, classical Heisenberg Monte Carlo temperature scan with the model's ground state and spin waves (1 spin and 1 coupling per cell, supercells of some thousands of spins): 27 s on 16 vCPUs (AMD EPYC).", "Together these used 2.3 vCPU-hours."]}}